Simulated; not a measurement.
{"formula": "OsSe2", "space_group": "Pa-3", "property": "formation and cohesive energy", "units": {"formation energy": "eV per atom", "cohesive energy": "eV per atom"}, "notes": ["The measured volume is a single paper's, mostly at room temperature, and other papers' can differ from it by 1 or 2%.", "These energies are for 0 K, without zero-point motion, and without spin–orbit coupling unless their method names it.", "The starting structure is a measured one from the Crystallography Open Database, with 12 atoms in the primitive cell.", "A method without structure_from relaxed the crystal itself. Its time sums all of its runs on this crystal, with any search of magnetic orders. A method with structure_from starts from that ground state, whose runs its time leaves out, and so does one with relaxed_again_from, which then relaxes the crystal by its own method. Runs on elements and free atoms, which many crystals share, are mostly left out too. Machines differ, so like runs' times can differ severalfold. K-points are counted before symmetry."], "calculated": {"learned potentials": [{"method": "MACE-MPA-0 (a learned potential that was trained on PBE), at its own relaxed structure and not DFT's", "program": "UPET 0.3.1; MACE 0.3.16; ASE 3.30", "values": {"formation energy": -0.196}, "vCPU_hours": 0.3, "longest_run": "The learned potentials MACE-MPA-0, PET-MAD, PET-OMat and PET-OMATPES, relaxation in each (12 atoms): 54 s on 4 vCPUs (AMD EPYC)", "time_is_shared_with": ["PET-MAD", "PET-OMATPES", "PET-OMat"]}, {"method": "PET-MAD (a learned potential that was trained on r²SCAN), at its own relaxed structure and not DFT's", "program": "UPET 0.3.1; MACE 0.3.16; ASE 3.30", "values": {"formation energy": -0.287}, "vCPU_hours": 0.3, "longest_run": "The learned potentials MACE-MPA-0, PET-MAD, PET-OMat and PET-OMATPES, relaxation in each (12 atoms): 54 s on 4 vCPUs (AMD EPYC)", "time_is_shared_with": ["PET-OMATPES", "PET-OMat", "MACE-MPA-0"]}, {"method": "PET-OMat (a learned potential that was trained on PBE), at its own relaxed structure and not DFT's", "program": "UPET 0.3.1; MACE 0.3.16; ASE 3.30", "values": {"formation energy": -0.174}, "vCPU_hours": 0.3, "longest_run": "The learned potentials MACE-MPA-0, PET-MAD, PET-OMat and PET-OMATPES, relaxation in each (12 atoms): 54 s on 4 vCPUs (AMD EPYC)", "time_is_shared_with": ["PET-MAD", "PET-OMATPES", "MACE-MPA-0"]}, {"method": "PET-OMATPES (a learned potential that was trained on r²SCAN), at its own relaxed structure and not DFT's", "program": "UPET 0.3.1; MACE 0.3.16; ASE 3.30", "values": {"formation energy": -0.28}, "vCPU_hours": 0.3, "longest_run": "The learned potentials MACE-MPA-0, PET-MAD, PET-OMat and PET-OMATPES, relaxation in each (12 atoms): 54 s on 4 vCPUs (AMD EPYC)", "time_is_shared_with": ["PET-MAD", "PET-OMat", "MACE-MPA-0"]}], "the local density approximation": [{"method": "LDA", "program": "our DFT code", "notes": ["Its PAW files were made for PBE, and in tests two programs' LDA formation energies typically differed by 0.01 eV per atom, and by 0.02 in oxides."], "values": {"formation energy": -0.269}, "volume_above_measured_percent": -2.1, "vCPU_hours": 0.11, "longest_run": "Our DFT code, LDA relaxation (12 atoms, 250 k-points, 5 steps): 14 s on 4 vCPUs (AMD EPYC)"}], "GGAs": [{"method": "AM05", "program": "VASP 6.6.1", "values": {"formation energy": -0.211}, "volume_above_measured_percent": -0.9}, {"method": "BLYP", "program": "our DFT code", "values": {"formation energy": -0.078}, "volume_above_measured_percent": 9.9, "vCPU_hours": 0.13, "longest_run": "Our DFT code, BLYP relaxation (12 atoms, 250 k-points, 5 steps): 17 s on 4 vCPUs (AMD EPYC)"}, {"method": "PBE", "program": "VASP 6.6.1", "values": {"formation energy": -0.169}, "volume_above_measured_percent": 3.3}, {"method": "PBE", "program": "our DFT code", "values": {"formation energy": -0.17}, "volume_above_measured_percent": 3.2, "vCPU_hours": 0.12, "longest_run": "Our DFT code, PBE single point with band energies (12 atoms, 250 k-points, bands at 69 k-points): 17 s on 4 vCPUs (AMD EPYC)"}, {"method": "PBEsol", "program": "our DFT code", "values": {"formation energy": -0.243}, "volume_above_measured_percent": -0.5, "vCPU_hours": 0.21, "longest_run": "Our DFT code, PBEsol single point with band energies (12 atoms, 250 k-points, bands at 196 k-points): 23 s on 16 vCPUs (Intel Xeon)"}, {"method": "PBEsol", "program": "VASP 6.6.1", "values": {"formation energy": -0.241}, "volume_above_measured_percent": -0.4}, {"method": "revPBE", "program": "our DFT code", "values": {"formation energy": -0.079}, "volume_above_measured_percent": 4.4, "vCPU_hours": 0.2, "longest_run": "Our DFT code, revPBE single point with band energies (12 atoms, 250 k-points, bands at 196 k-points): 23 s on 16 vCPUs (Intel Xeon)"}, {"method": "RPBE", "program": "our DFT code", "values": {"formation energy": -0.051}, "volume_above_measured_percent": 5.0, "vCPU_hours": 0.11, "longest_run": "Our DFT code, RPBE single point with band energies (12 atoms, 250 k-points, bands at 69 k-points): 17 s on 4 vCPUs (AMD EPYC)"}], "GGAs with dispersion forces": [{"method": "BEEF-vdW", "program": "VASP 6.6.1", "values": {"formation energy": -0.107}, "volume_above_measured_percent": 5.1}, {"method": "optB86b-vdW", "program": "VASP 6.6.1", "values": {"formation energy": -0.19}, "volume_above_measured_percent": 2.4}, {"method": "optB88-vdW", "program": "VASP 6.6.1", "values": {"formation energy": -0.183}, "volume_above_measured_percent": 4.6}, {"method": "PBE+D3", "program": "our DFT code", "values": {"formation energy": -0.238}, "volume_above_measured_percent": 0.5, "vCPU_hours": 0.13, "longest_run": "Our DFT code, PBE+D3 single point with band energies (12 atoms, 250 k-points, bands at 69 k-points): 17 s on 4 vCPUs (AMD EPYC)"}, {"method": "rev-vdW-DF2", "program": "VASP 6.6.1", "values": {"formation energy": -0.193}, "volume_above_measured_percent": 2.5}, {"method": "revPBE+D3", "program": "our DFT code", "values": {"formation energy": -0.269}, "volume_above_measured_percent": -0.8, "vCPU_hours": 0.13, "longest_run": "Our DFT code, revPBE+D3 relaxation (12 atoms, 250 k-points, 5 steps): 15 s on 4 vCPUs (AMD EPYC)"}, {"method": "rVV10", "program": "VASP 6.6.1", "values": {"formation energy": -0.115}, "volume_above_measured_percent": 7.9}, {"method": "vdW-DF-cx", "program": "VASP 6.6.1", "values": {"formation energy": -0.206}, "volume_above_measured_percent": 0.9}, {"method": "vdW-DF2", "program": "VASP 6.6.1", "values": {"formation energy": -0.082}, "volume_above_measured_percent": 15.0}, {"method": "vdW-DF3-opt2", "program": "VASP 6.6.1", "values": {"formation energy": -0.201}, "volume_above_measured_percent": 2.1}, {"method": "BEEF-vdW, with its ensemble's spread", "program": "VASP 6.6.1", "relaxed_again_from": "r²SCAN", "uncertainty_of_the_calculation": {"formation energy": 0.11}, "values": {"formation energy": -0.107}}], "meta-GGAs": [{"method": "LAK", "program": "VASP 6.6.1", "values": {"formation energy": -0.17}, "volume_above_measured_percent": 5.1}, {"method": "MS2", "program": "VASP 6.6.1", "values": {"formation energy": -0.166}, "volume_above_measured_percent": -0.6}, {"method": "OFR2", "program": "VASP 6.6.1", "notes": ["In our tests this functional took one or more elements, which it isn't run on, to energies that seem too low by over 0.1 eV per atom. A compound could do the same."], "values": {"formation energy": -0.261}, "volume_above_measured_percent": 0.3}, {"method": "revTPSS", "program": "VASP 6.6.1", "notes": ["In our tests this functional took one or more elements, which it isn't run on, to energies that seem too low by over 0.1 eV per atom. A compound could do the same."], "values": {"formation energy": -0.142}, "volume_above_measured_percent": 0.4}, {"method": "r²SCAN", "program": "our DFT code", "values": {"formation energy": -0.269, "cohesive energy": 4.66}, "volume_above_measured_percent": 1.5, "vCPU_hours": 0.18, "longest_run": "Our DFT code, r²SCAN single point with band energies (12 atoms, 250 k-points, bands at 196 k-points): 35 s on 4 vCPUs (Intel Xeon 6975P-C)"}, {"method": "r²SCAN", "program": "VASP 6.6.1", "values": {"formation energy": -0.274, "cohesive energy": 4.64}, "volume_above_measured_percent": 1.4}, {"method": "r²SCAN", "program": "ABINIT 10.8.3", "values": {"formation energy": -0.272}, "volume_above_measured_percent": 1.7}, {"method": "r²SCAN+D3", "program": "our DFT code", "values": {"formation energy": -0.305}, "volume_above_measured_percent": 0.2, "vCPU_hours": 0.27, "longest_run": "Our DFT code, r²SCAN+D3 relaxation (12 atoms, 250 k-points, 5 steps): 25 s on 16 vCPUs (Intel Xeon)"}, {"method": "r²SCAN+D4", "program": "our DFT code", "values": {"formation energy": -0.305}, "volume_above_measured_percent": 2.6, "vCPU_hours": 0.3, "longest_run": "Our DFT code, r²SCAN+D4 single point with band energies (12 atoms, 250 k-points, bands at 196 k-points): 26 s on 16 vCPUs (AMD EPYC)"}, {"method": "r²SCAN+rVV10", "program": "our DFT code", "values": {"formation energy": -0.288, "cohesive energy": 4.95}, "volume_above_measured_percent": 0.6, "vCPU_hours": 0.26, "longest_run": "Our DFT code, r²SCAN+rVV10 single point (12 atoms, 432 k-points): 21 s on 4 vCPUs (AMD EPYC)"}, {"method": "r²SCAN-L", "program": "VASP 6.6.1", "notes": ["In our tests this functional took one or more elements, which it isn't run on, to energies that seem too low by over 0.1 eV per atom. A compound could do the same."], "values": {"formation energy": -0.215}, "volume_above_measured_percent": 3.5}, {"method": "SCAN", "program": "VASP 6.6.1", "values": {"formation energy": -0.202}, "volume_above_measured_percent": -0.5}, {"method": "r²SCAN+rVV10, corrected for spin–orbit coupling", "program": "our DFT code", "structure_from": "r²SCAN+rVV10", "spin_orbit_shift_from": {"formation energy": "r²SCAN+rVV10+SOC in our DFT code", "cohesive energy": "r²SCAN+rVV10+SOC in our DFT code"}, "values": {"formation energy": -0.275}, "vCPU_hours": 0.21, "longest_run": "Our DFT code, r²SCAN+rVV10+SOC single point with band energies (12 atoms, 5×5×5 k-mesh, bands at 9 k-points): 21 s on 16 vCPUs (AMD EPYC)"}, {"method": "r²SCAN, corrected for spin–orbit coupling", "program": "our DFT code", "structure_from": "r²SCAN", "spin_orbit_shift_from": {"formation energy": "r²SCAN+SOC in our DFT code", "cohesive energy": "r²SCAN+SOC in our DFT code"}, "values": {"formation energy": -0.256}, "vCPU_hours": 0.093, "longest_run": "Our DFT code, r²SCAN+SOC single point with density of states (12 atoms, 5×5×5 k-mesh, 10×10×10 k-mesh for the density of states): 36 s on 4 vCPUs (Intel Xeon 6975P-C)"}], "hybrid functionals": [{"method": "B3LYP", "program": "our DFT code", "values": {"formation energy": -0.243}, "volume_above_measured_percent": 5.4, "vCPU_hours": 2.2, "longest_run": "Our DFT code, B3LYP single point (12 atoms, 54 k-points, spin-polarised): 1.9 min on 16 vCPUs (Intel Xeon)"}, {"method": "HSE06", "program": "our DFT code", "values": {"formation energy": -0.352}, "volume_above_measured_percent": -0.4, "vCPU_hours": 2.7, "longest_run": "Our DFT code, HSE06 single point (12 atoms, 54 k-points, spin-polarised): 2.4 min on 16 vCPUs (Intel Xeon)"}, {"method": "HSE06+D3", "program": "our DFT code", "values": {"formation energy": -0.438}, "volume_above_measured_percent": -3.5, "vCPU_hours": 1.9, "longest_run": "Our DFT code, HSE06+D3 relaxation (12 atoms, 54 k-points, 5 steps): 1.7 min on 16 vCPUs (Intel Xeon)"}, {"method": "HSEsol", "program": "our DFT code", "values": {"formation energy": -0.419}, "volume_above_measured_percent": -2.4, "vCPU_hours": 3.1, "longest_run": "Our DFT code, HSEsol single point with band energies (12 atoms, 5×5×5 k-mesh, bands at 3 k-points): 2.4 min on 16 vCPUs (Intel Xeon)"}, {"method": "PBE0", "program": "our DFT code", "values": {"formation energy": -0.365}, "volume_above_measured_percent": -0.3, "vCPU_hours": 1.9, "longest_run": "Our DFT code, PBE0 single point (12 atoms, 54 k-points, spin-polarised): 2.5 min on 16 vCPUs (Intel Xeon)"}, {"method": "r²SCAN0", "program": "our DFT code", "values": {"formation energy": -0.427}, "volume_above_measured_percent": -0.9, "vCPU_hours": 2.7, "longest_run": "Our DFT code, r²SCAN0 single point (12 atoms, 54 k-points, spin-polarised): 2.2 min on 16 vCPUs (AMD EPYC)"}, {"method": "r²SCANh", "program": "our DFT code", "values": {"formation energy": -0.328}, "volume_above_measured_percent": 0.4, "vCPU_hours": 2.0, "longest_run": "Our DFT code, r²SCANh single point (12 atoms, 54 k-points, spin-polarised): 86 s on 16 vCPUs (AMD EPYC)"}, {"method": "HSE06, corrected for spin–orbit coupling", "program": "our DFT code", "structure_from": "HSE06", "spin_orbit_shift_from": {"formation energy": "r²SCAN+SOC in our DFT code"}, "values": {"formation energy": -0.337}, "vCPU_hours": 7.9, "longest_run": "Our DFT code, HSE06+SOC single point with band energies (12 atoms, 5×5×5 k-mesh, bands at 3 k-points): 7.4 min on 32 vCPUs (Intel Xeon)"}], "the RPA": [{"method": "RPA", "program": "VASP 6.6.1", "structure_from": "r²SCAN", "uncertainty_of_the_calculation": {"formation energy": 0.03, "cohesive energy": 0.21}, "notes": ["The RPA's orbitals, r²SCAN's and not PBEsol's, were chosen here partly because they matched measured energies and volumes slightly better, in tests that may have included this crystal."], "values": {"formation energy": -0.29, "cohesive energy": 4.76}}]}, "without_a_value": [{"methods": ["HSE06 in VASP"], "why": "It gave no result. The cell is over our size limit for HSE06 in VASP, which counts its volume, electrons and k-points."}, {"methods": ["AFQMC on cohesion, on r²SCAN in our DFT code"], "why": "Our set-up doesn't run it: As it's set up here, AFQMC walks closed shells at one k-point, so it takes only an insulator without moments, and this crystal isn't one."}, {"methods": ["diffusion Monte Carlo on cohesion, on r²SCAN in our DFT code"], "why": "Our set-up doesn't run it: This tool has no energy for a free atom of Os."}]}